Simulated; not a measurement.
{"material": "CaAg on 6H-SiC(000-1)", "family": "contacts to silicon carbide", "design": {"semiconductor": "6H-SiC", "face": "(000-1)", "contact": "CaAg"}, "name": "CaAg on 6H-SiC(000-1)", "semiconductor": "6H-SiC", "semiconductor_face": "(000-1)", "contact": "CaAg", "contact_structure": "relaxed from COD 1509163", "contact_space_group": "Cmcm", "spin": "none, so any magnetic order is left out", "terminating_element": null, "segregated_element": null, "method": "Periodic cells of alternating semiconductor and contact, each with two interfaces and its own orientation of the contact, which takes the strain. The learned potential PET-MAD chose each cell's endings and arrangement. Our DFT code then relaxed all but the semiconductor's middle in r²SCAN (PAW, 480 eV). A barrier joins r²SCAN's Fermi level to the bulk's HSE06 band edges through the electrostatic potential in that middle, with spin–orbit coupling in the valence edge. It is the named face's, and the interface energy is the mean of that face's and the opposite one's. The interface energy is against the bulk semiconductor and the strained contact, whose strain energy is the learned potential's, at the chemical potentials given, which are in the middle of any range that is left free, and against the pure element for any added atoms. That with no reservoir has each cell at the potentials that favour it least, of those that the two crystals allow. A relaxation has settled once its forces are under 0.12 eV/Å and the next step promises under 0.03 eV, or once they are under 0.35 eV/Å and two steps have gained under 0.03 eV.", "check_against_measurements": {"summary": "This method failed its comparison with measurements on such contacts. Against 8 published barriers of cleanly laid or reacted contacts on bare 6H-SiC, it was 0.39 eV off (root mean square), and 0.18 eV too high on average. Seven more, on oxygen-covered 3C-SiC, were 0.71 eV too low. Over all 15, the difference between two contacts was 0.51 eV off, which is worse than the 0.41 eV of predicting none, and had the right sign in only 12 of 23 pairs that differ by 0.2 eV or more. Most compounds, and interface energies, are unchecked. The calculated gaps are 0.11 to 0.14 eV under the measured ones in Hara's thesis (Kyoto University). So these values are this method's, and aren't known to be a real contact's.", "properties": {}}, "notes": ["on this polar face the barrier is rough, as the potential's slope in the semiconductor's middle is followed in a straight line to the face", "every interface is clean and at 0 K; the search lets the outer 3 to 4 Å of each crystal mix, which for a reactive metal can take up most or all of the contact, as that may be only 11 Å thick", "the search is short and can miss the lowest arrangement, and the barriers have no image lowering or band bending", "the k-mesh is shifted to leave out the zone's centre, so states at a band's very edge aren't sampled; a negative barrier means that the Fermi level lies in the band, and its size is rough", "VASP supplied the band edges' small steps from the k-mesh to the true extrema, and the spin–orbit shift", "the search could add or remove outer atoms, so the element that meets the contact needn't be the one that usually ends this face"], "caution": "Some of these results are doubtful; see the notes after them.", "electron_barrier_eV": 2.51, "hole_barrier_eV": 0.4, "hse06_band_gap_eV": 2.91, "interface_energy_J_per_m2": 1.46, "interface_energy_with_no_reservoir_J_per_m2": 1.6, "values_are": "means over the cells", "cells_without_a_result": 0, "barrier_standard_error_eV": 0.16, "barrier_standard_error_is": "from the 0.27 eV by which such a contact's cells usually scatter", "chemical_potentials_against_the_elements_eV": {"Si": -0.36, "C": -0.36, "Ca": -0.31, "Ag": -0.31}, "cells": [{"contact_face": "(130)", "contact_strains_percent": [-0.1, -4.4], "area_angstrom2": 73.8, "formula": "C81Ag17Ca22Si82", "electron_barrier_eV": 2.47, "hole_barrier_eV": 0.44, "interface_energy_J_per_m2": 1.33, "rough_electron_barrier_at_the_opposite_face_eV": 1.25, "k_mesh": [4, 4, 1], "largest_force_eV_per_angstrom": 0.069, "relaxation_settled": true, "thickest_mixed_layer_angstrom": 0.5, "contact_atoms": 39, "contact_atoms_over_3.6_angstrom_from_the_semiconductors": 23, "structure_from_the_learned_potential": {"lattice_angstrom": [[9.23, 0.0, 0.0], [4.615, 7.993, 0.0], [-3.076, 1.786, 36.952]], "species": ["Ca", "Ca", "Ag", "Ag", "Ag", "Ag", "Ca", "Ca", "Ca", "Ca", "Si", "Ag", "Si", "Si", "Si", "Si", "Si", "Si", "Si", "Si", "Si", "C", "C", "C", "C", "C", "C", "C", "C", "C", "Si", "Si", "Si", "Si", "Si", "Si", "Si", "Si", "Si", "C", "C", "C", "C", "C", "C", "C", "C", "C", "Si", "Si", "Si", "Si", "Si", "Si", "Si", "Si", "Si", "C", "C", "C", "C", "C", "C", "C", "C", "C", "Si", "Si", "Si", "Si", "Si", "Si", "Si", "Si", "Si", "C", "C", "C", "C", "C", "C", "C", "C", "C", "Si", "Si", "Si", "Si", "Si", "Si", "Si", "Si", "Si", "C", "C", "C", "C", "C", "C", "C", "C", "C", "Si", "Si", "Si", "Si", "Si", "Si", "Si", "Si", "Si", "C", "C", "C", "C", "C", "C", "C", "C", "C", "Si", "Si", "Si", "Si", "Si", "Si", "Si", "Si", "Si", "C", "C", "C", "C", "C", "C", "C", "C", "C", "Si", "Si", "Si", "Si", "Si", "Si", "Si", "Si", "Si", "C", "C", "C", "C", "C", "C", "C", "C", "C", "Si", "Si", "Si", "Si", "Si", "Si", "Si", "Si", "Si", "C", "C", "C", "C", "C", "C", "C", "C", "C", "Ca", "Ca", "Ca", "Ca", "Ca", "Ca", "Ag", "Ag", "Ag", "Ag", "Ca", "Ca", "Ca", "Ca", "Ag", "Ag", "Ag", "Ag", "Ca", "Ca", "Ca", "Ca", "Ag", "Ag", "Ag", "Ag", "Ca", "Ca"], "cartesian_positions_angstrom": [[7.69, 3.565, -15.568], [3.071, 3.599, -15.493], [12.306, 6.73, -15.292], [7.692, 6.561, -15.206], [5.514, 2.672, -13.18], [9.875, 2.672, -13.178], [10.154, 5.825, -13.128], [5.228, 5.826, -13.128], [7.692, 0.791, -12.911], [3.075, 0.525, -12.863], [7.693, 4.009, -12.746], [3.08, 3.644, -12.359], [12.306, 7.066, -10.476], [9.269, 1.816, -10.454], [6.113, 1.815, -10.455], [6.165, 7.11, -10.433], [9.217, 7.11, -10.432], [7.691, 4.424, -10.403], [4.597, 4.41, -10.341], [10.786, 4.41, -10.343], [3.076, 1.841, -10.26], [7.692, 0.9, -9.883], [1.537, 0.894, -9.765], [4.616, 0.894, -9.764], [7.691, 6.208, -9.774], [4.619, 6.214, -9.793], [10.763, 6.215, -9.794], [6.15, 3.55, -9.741], [9.233, 3.551, -9.741], [3.076, 3.576, -9.619], [7.692, 0.895, -7.936], [7.692, 6.216, -7.884], [4.617, 6.217, -7.886], [10.766, 6.217, -7.886], [1.537, 0.891, -7.869], [4.616, 0.891, -7.869], [6.151, 3.55, -7.862], [9.233, 3.551, -7.862], [3.077, 3.561, -7.78], [9.221, 0.003, -7.281], [6.162, 0.003, -7.281], [7.692, 7.992, -7.258], [7.692, 2.657, -7.263], [9.231, 5.331, -7.254], [6.152, 5.331, -7.254], [12.307, 5.35, -7.236], [10.762, 2.659, -7.224], [4.622, 2.659, -7.224], [-0.003, 0.002, -5.365], [1.534, 2.662, -5.336], [3.078, 5.34, -5.342], [3.078, -0.002, -5.355], [4.622, 2.662, -5.336], [6.154, 5.331, -5.355], [6.158, 0.002, -5.365], [7.693, 2.66, -5.358], [9.232, 5.331, -5.354], [7.692, 0.887, -4.727], [9.226, 3.554, -4.721], [10.767, 6.222, -4.722], [1.537, 0.884, -4.723], [3.078, 3.555, -4.718], [4.618, 6.222, -4.722], [4.618, 0.884, -4.723], [6.159, 3.554, -4.721], [7.692, 6.217, -4.724], [7.692, 0.888, -2.831], [9.23, 3.553, -2.831], [10.768, 6.217, -2.831], [1.538, 0.888, -2.831], [3.077, 3.553, -2.831], [4.615, 6.217, -2.831], [4.615, 0.888, -2.831], [6.153, 3.553, -2.831], [7.692, 6.217, -2.831], [6.153, 1.776, -2.204], [7.692, 4.441, -2.204], [9.23, 7.105, -2.204], [9.23, 1.776, -2.204], [10.768, 4.441, -2.204], [12.307, 7.105, -2.204], [3.077, 1.776, -2.204], [4.615, 4.441, -2.204], [6.153, 7.105, -2.204], [6.153, 1.776, -0.317], [7.692, 4.441, -0.317], [9.23, 7.105, -0.317], [9.23, 1.776, -0.317], [10.768, 4.441, -0.317], [12.307, 7.105, -0.317], [3.077, 1.776, -0.317], [4.615, 4.441, -0.317], [6.153, 7.105, -0.317], [0.0, 0.0, 0.307], [1.538, 2.664, 0.307], [3.077, 5.329, 0.307], [3.077, 0.0, 0.307], [4.615, 2.664, 0.307], [6.153, 5.329, 0.307], [6.153, 0.0, 0.307], [7.692, 2.664, 0.307], [9.23, 5.329, 0.307], [0.0, 0.0, 2.2], [1.538, 2.664, 2.2], [3.077, 5.329, 2.2], [3.077, 0.0, 2.2], [4.615, 2.664, 2.2], [6.153, 5.329, 2.2], [6.153, 0.0, 2.2], [7.692, 2.664, 2.2], [9.23, 5.329, 2.2], [6.153, 1.776, 2.831], [7.692, 4.441, 2.831], [9.23, 7.105, 2.831], [9.23, 1.776, 2.831], [10.768, 4.441, 2.831], [12.307, 7.105, 2.831], [3.077, 1.776, 2.831], [4.615, 4.441, 2.831], [6.153, 7.105, 2.831], [6.153, 1.775, 4.727], [7.689, 4.44, 4.724], [9.23, 7.103, 4.728], [9.23, 1.772, 4.724], [10.771, 4.44, 4.724], [12.308, 7.102, 4.728], [3.076, 1.774, 4.727], [4.615, 4.44, 4.727], [6.153, 7.102, 4.728], [7.692, 0.884, 5.348], [9.23, 3.551, 5.332], [10.769, 6.214, 5.35], [1.537, 0.884, 5.348], [3.078, 3.552, 5.349], [4.615, 6.214, 5.355], [4.615, 0.886, 5.345], [6.152, 3.552, 5.349], [7.69, 6.214, 5.351], [9.23, 3.551, 7.22], [4.614, 0.885, 7.243], [7.69, 0.878, 7.249], [1.539, 0.879, 7.249], [6.147, 3.552, 7.25], [3.083, 3.552, 7.25], [10.77, 6.216, 7.253], [7.689, 6.215, 7.253], [4.614, 6.213, 7.259], [7.696, 2.665, 7.829], [10.763, 2.665, 7.829], [9.23, 5.317, 7.841], [6.148, -0.002, 7.856], [3.08, -0.003, 7.856], [4.615, 2.656, 7.859], [4.615, 7.985, 7.866], [6.149, 5.328, 7.87], [3.08, 5.328, 7.87], [7.701, 2.667, 9.726], [10.76, 2.666, 9.725], [9.23, 5.307, 9.751], [6.129, 0.009, 9.786], [3.101, 0.009, 9.786], [9.23, 0.034, 9.79], [6.182, 5.305, 9.796], [12.279, 5.306, 9.796], [4.614, 2.636, 9.793], [7.678, 0.902, 10.386], [1.55, 0.902, 10.385], [7.71, 6.213, 10.402], [10.749, 6.213, 10.402], [6.158, 3.533, 10.399], [3.071, 3.534, 10.399], [4.614, 0.883, 10.409], [9.23, 3.544, 10.445], [4.615, 6.212, 10.485], [6.294, 7.188, 12.126], [12.168, 7.186, 12.127], [4.617, 4.277, 12.19], [1.792, 2.561, 12.404], [7.435, 2.556, 12.407], [9.229, 5.73, 12.479], [4.607, 0.99, 12.871], [9.232, 0.69, 14.234], [6.947, 5.013, 14.615], [11.515, 5.012, 14.616], [2.642, 0.134, 15.434], [6.587, 0.134, 15.433], [4.614, 3.172, 15.674], [9.23, 3.126, 15.83], [9.231, 6.038, 16.052], [4.616, 6.288, 15.629], [2.339, 2.198, 17.734], [6.892, 2.198, 17.734], [6.838, 5.269, 17.986], [11.618, 5.269, 17.987], [4.614, 0.19, 18.593], [9.228, 0.27, 18.467], [9.23, 3.402, 18.944], [4.615, 3.293, 18.991], [6.917, 7.314, 20.46], [11.544, 7.313, 20.461], [6.984, 2.418, 20.915], [2.241, 2.419, 20.917]]}, "structure_relaxed_in_r2scan": {"lattice_angstrom": [[9.23, 0.0, 0.0], [4.615, 7.993, 0.0], [-3.082, 1.711, 36.921]], "species": ["Ca", "Ca", "Ag", "Ag", "Ag", "Ag", "Ca", "Ca", "Ca", "Ca", "Si", "Ag", "Si", "Si", "Si", "Si", "Si", "Si", "Si", "Si", "Si", "C", "C", "C", "C", "C", "C", "C", "C", "C", "Si", "Si", "Si", "Si", "Si", "Si", "Si", "Si", "Si", "C", "C", "C", "C", "C", "C", "C", "C", "C", "Si", "Si", "Si", "Si", "Si", "Si", "Si", "Si", "Si", "C", "C", "C", "C", "C", "C", "C", "C", "C", "Si", "Si", "Si", "Si", "Si", "Si", "Si", "Si", "Si", "C", "C", "C", "C", "C", "C", "C", "C", "C", "Si", "Si", "Si", "Si", "Si", "Si", "Si", "Si", "Si", "C", "C", "C", "C", "C", "C", "C", "C", "C", "Si", "Si", "Si", "Si", "Si", "Si", "Si", "Si", "Si", "C", "C", "C", "C", "C", "C", "C", "C", "C", "Si", "Si", "Si", "Si", "Si", "Si", "Si", "Si", "Si", "C", "C", "C", "C", "C", "C", "C", "C", "C", "Si", "Si", "Si", "Si", "Si", "Si", "Si", "Si", "Si", "C", "C", "C", "C", "C", "C", "C", "C", "C", "Si", "Si", "Si", "Si", "Si", "Si", "Si", "Si", "Si", "C", "C", "C", "C", "C", "C", "C", "C", "C", "Ca", "Ca", "Ca", "Ca", "Ca", "Ca", "Ag", "Ag", "Ag", "Ag", "Ca", "Ca", "Ca", "Ca", "Ag", "Ag", "Ag", "Ag", "Ca", "Ca", "Ca", "Ca", "Ag", "Ag", "Ag", "Ag", "Ca", "Ca"], "cartesian_positions_angstrom": [[7.691, 3.519, -15.522], [3.073, 3.626, -15.298], [12.294, 6.811, -15.278], [7.674, 6.461, -14.985], [5.545, 2.809, -12.94], [9.811, 2.728, -13.009], [10.296, 5.881, -12.987], [5.032, 5.926, -12.971], [7.65, 0.873, -12.848], [3.038, 0.412, -12.724], [7.686, 4.277, -12.795], [3.052, 3.562, -12.286], [12.307, 7.061, -10.516], [9.278, 1.798, -10.469], [6.108, 1.808, -10.454], [6.168, 7.097, -10.446], [9.222, 7.108, -10.449], [7.693, 4.448, -10.409], [4.612, 4.402, -10.336], [10.776, 4.402, -10.332], [3.082, 1.827, -10.229], [7.692, 0.889, -9.893], [1.546, 0.886, -9.766], [4.615, 0.89, -9.756], [7.697, 6.212, -9.756], [4.616, 6.203, -9.81], [10.77, 6.203, -9.81], [6.162, 3.552, -9.741], [9.226, 3.545, -9.752], [3.08, 3.57, -9.639], [7.692, 0.89, -7.947], [7.694, 6.212, -7.879], [4.619, 6.209, -7.896], [10.767, 6.209, -7.895], [1.542, 0.88, -7.867], [4.615, 0.881, -7.862], [6.157, 3.55, -7.86], [9.229, 3.546, -7.866], [3.079, 3.554, -7.777], [9.221, -0.004, -7.285], [6.164, -0.005, -7.283], [7.693, 7.986, -7.246], [7.693, 2.65, -7.262], [9.234, 5.325, -7.252], [6.152, 5.328, -7.25], [12.308, 5.341, -7.24], [10.762, 2.654, -7.229], [4.624, 2.655, -7.226], [-0.005, -0.002, -5.367], [1.532, 2.658, -5.339], [3.077, 5.337, -5.344], [3.077, -0.004, -5.35], [4.621, 2.659, -5.337], [6.153, 5.329, -5.354], [6.159, -0.002, -5.366], [7.692, 2.656, -5.359], [9.231, 5.328, -5.354], [7.692, 0.885, -4.73], [9.227, 3.551, -4.723], [10.767, 6.219, -4.725], [1.535, 0.882, -4.725], [3.077, 3.553, -4.723], [4.617, 6.22, -4.725], [4.618, 0.882, -4.725], [6.158, 3.552, -4.723], [7.692, 6.215, -4.724], [7.692, 0.888, -2.831], [9.23, 3.553, -2.831], [10.768, 6.217, -2.831], [1.538, 0.888, -2.831], [3.077, 3.553, -2.831], [4.615, 6.217, -2.831], [4.615, 0.888, -2.831], [6.153, 3.553, -2.831], [7.692, 6.217, -2.831], [6.153, 1.776, -2.204], [7.692, 4.441, -2.204], [9.23, 7.105, -2.204], [9.23, 1.776, -2.204], [10.768, 4.441, -2.204], [12.307, 7.105, -2.204], [3.077, 1.776, -2.204], [4.615, 4.441, -2.204], [6.153, 7.105, -2.204], [6.153, 1.776, -0.317], [7.692, 4.441, -0.317], [9.23, 7.105, -0.317], [9.23, 1.776, -0.317], [10.768, 4.441, -0.317], [12.307, 7.105, -0.317], [3.077, 1.776, -0.317], [4.615, 4.441, -0.317], [6.153, 7.105, -0.317], [0.0, 0.0, 0.307], [1.538, 2.664, 0.307], [3.077, 5.329, 0.307], [3.077, 0.0, 0.307], [4.615, 2.664, 0.307], [6.153, 5.329, 0.307], [6.153, 0.0, 0.307], [7.692, 2.664, 0.307], [9.23, 5.329, 0.307], [0.0, 0.0, 2.2], [1.538, 2.664, 2.2], [3.077, 5.329, 2.2], [3.077, 0.0, 2.2], [4.615, 2.664, 2.2], [6.153, 5.329, 2.2], [6.153, 0.0, 2.2], [7.692, 2.664, 2.2], [9.23, 5.329, 2.2], [6.153, 1.776, 2.831], [7.692, 4.441, 2.831], [9.23, 7.105, 2.831], [9.23, 1.776, 2.831], [10.768, 4.441, 2.831], [12.307, 7.105, 2.831], [3.077, 1.776, 2.831], [4.615, 4.441, 2.831], [6.153, 7.105, 2.831], [6.154, 1.777, 4.726], [7.689, 4.443, 4.722], [9.23, 7.105, 4.726], [9.23, 1.773, 4.722], [10.771, 4.442, 4.722], [12.308, 7.104, 4.726], [3.077, 1.777, 4.726], [4.615, 4.442, 4.725], [6.152, 7.104, 4.726], [7.692, 0.887, 5.346], [9.23, 3.553, 5.329], [10.77, 6.217, 5.346], [1.538, 0.887, 5.346], [3.078, 3.554, 5.346], [4.615, 6.217, 5.351], [4.615, 0.888, 5.343], [6.152, 3.554, 5.346], [7.69, 6.217, 5.346], [9.23, 3.555, 7.212], [4.615, 0.889, 7.24], [7.691, 0.882, 7.243], [1.539, 0.882, 7.243], [6.147, 3.557, 7.243], [3.084, 3.556, 7.243], [10.773, 6.22, 7.244], [7.687, 6.22, 7.244], [4.615, 6.218, 7.253], [7.697, 2.669, 7.83], [10.763, 2.669, 7.829], [9.23, 5.323, 7.834], [6.15, 0.001, 7.856], [3.08, 0.001, 7.856], [4.615, 2.663, 7.859], [4.615, 7.99, 7.867], [6.15, 5.332, 7.869], [3.08, 5.331, 7.868], [7.705, 2.673, 9.711], [10.756, 2.673, 9.71], [9.231, 5.309, 9.72], [6.129, 0.015, 9.771], [3.104, 0.016, 9.773], [9.232, 0.043, 9.779], [6.187, 5.31, 9.782], [12.275, 5.309, 9.781], [4.616, 2.639, 9.779], [7.682, 0.91, 10.389], [1.552, 0.91, 10.39], [7.715, 6.216, 10.399], [10.747, 6.215, 10.397], [6.164, 3.54, 10.401], [3.068, 3.538, 10.4], [4.618, 0.888, 10.396], [9.231, 3.553, 10.454], [4.616, 6.217, 10.477], [6.286, 7.178, 12.076], [12.176, 7.178, 12.072], [4.612, 4.295, 12.124], [1.773, 2.567, 12.354], [7.449, 2.563, 12.358], [9.231, 5.691, 12.389], [4.607, 0.996, 12.724], [9.229, 0.694, 14.21], [6.952, 5.04, 14.655], [11.516, 5.038, 14.648], [2.652, 0.154, 15.424], [6.582, 0.14, 15.419], [4.625, 3.198, 15.694], [9.232, 3.103, 15.843], [9.224, 6.022, 16.09], [4.621, 6.312, 15.661], [2.333, 2.158, 17.756], [6.888, 2.169, 17.737], [6.814, 5.259, 18.03], [11.632, 5.254, 18.027], [4.62, 0.114, 18.63], [9.222, 0.248, 18.56], [9.228, 3.425, 18.952], [4.611, 3.209, 19.011], [6.916, 7.259, 20.549], [11.524, 7.258, 20.538], [7.02, 2.365, 20.948], [2.162, 2.35, 20.944]]}}, {"contact_face": "(001)", "contact_strains_percent": [-0.1, -5.7], "area_angstrom2": 65.6, "formula": "C72Ag18Ca20Si73", "electron_barrier_eV": 2.3, "hole_barrier_eV": 0.61, "interface_energy_J_per_m2": 1.43, "rough_electron_barrier_at_the_opposite_face_eV": 1.06, "k_mesh": [4, 4, 1], "largest_force_eV_per_angstrom": 0.064, "relaxation_settled": true, "thickest_mixed_layer_angstrom": 0.0, "contact_atoms": 38, "contact_atoms_over_3.6_angstrom_from_the_semiconductors": 25, "structure_from_the_learned_potential": {"lattice_angstrom": [[6.153, 5.329, 0.0], [-6.153, 5.329, 0.0], [-0.228, 1.985, 37.993]], "species": ["Ca", "Ag", "Ca", "Ag", "Ag", "Ca", "Ca", "Ca", "Ca", "Ag", "Ag", "Ag", "Si", "Si", "Si", "Si", "Si", "Si", "Si", "Si", "Si", "C", "C", "C", "C", "C", "C", "C", "C", "Si", "Si", "Si", "Si", "Si", "Si", "Si", "Si", "C", "C", "C", "C", "C", "C", "C", "C", "Si", "Si", "Si", "Si", "Si", "Si", "Si", "Si", "C", "C", "C", "C", "C", "C", "C", "C", "Si", "Si", "Si", "Si", "Si", "Si", "Si", "Si", "C", "C", "C", "C", "C", "C", "C", "C", "Si", "Si", "Si", "Si", "Si", "Si", "Si", "Si", "C", "C", "C", "C", "C", "C", "C", "C", "Si", "Si", "Si", "Si", "Si", "Si", "Si", "Si", "C", "C", "C", "C", "C", "C", "C", "C", "Si", "Si", "Si", "Si", "Si", "Si", "Si", "Si", "C", "C", "C", "C", "C", "C", "C", "C", "Si", "Si", "Si", "Si", "Si", "Si", "Si", "Si", "C", "C", "C", "C", "C", "C", "C", "C", "Si", "Si", "Si", "Si", "Si", "Si", "Si", "Si", "C", "C", "C", "C", "C", "C", "C", "C", "Ca", "Ca", "Ca", "Ca", "Ca", "Ag", "Ag", "Ag", "Ag", "Ag", "Ag", "Ca", "Ca", "Ca", "Ca", "Ca", "Ca", "Ag", "Ag", "Ag", "Ca", "Ca", "Ca", "Ag", "Ag", "Ag"], "cartesian_positions_angstrom": [[2.096, 5.518, -15.46], [2.15, 2.469, -15.384], [-1.902, 5.559, -15.438], [-2.022, 2.49, -15.381], [0.131, 7.814, -15.389], [0.054, 0.241, -15.354], [-1.898, 8.569, -13.094], [2.147, 8.691, -13.058], [0.028, 3.207, -12.98], [-3.75, 6.386, -12.895], [3.754, 6.3, -12.876], [0.215, 6.273, -12.882], [0.02, 0.109, -12.262], [-1.558, 4.466, -10.516], [1.556, 4.479, -10.511], [-3.09, 7.081, -10.427], [3.088, 7.075, -10.421], [0.007, 7.114, -10.411], [4.689, 4.505, -10.316], [0.003, 1.673, -10.304], [-4.693, 4.506, -10.309], [0.001, 3.528, -9.9], [-3.103, 3.564, -9.858], [3.1, 3.568, -9.857], [-1.539, 6.214, -9.792], [1.542, 6.216, -9.772], [-0.002, 8.866, -9.683], [4.596, 6.237, -9.65], [-4.592, 6.237, -9.647], [0.001, 3.557, -7.932], [3.081, 3.56, -7.908], [-1.54, 6.215, -7.9], [-3.082, 3.559, -7.907], [1.542, 6.216, -7.889], [-0.001, 8.875, -7.82], [4.608, 6.222, -7.804], [-4.605, 6.224, -7.804], [0.0, 5.324, -7.286], [-1.536, 2.687, -7.267], [1.538, 2.688, -7.264], [-1.551, 7.986, -7.255], [1.551, 7.989, -7.251], [-3.065, 5.321, -7.247], [3.068, 5.321, -7.244], [0.002, 10.658, -7.214], [-3.069, 5.324, -5.349], [-1.544, 7.99, -5.354], [-1.535, 2.678, -5.356], [0.0, 5.328, -5.37], [1.547, 7.991, -5.352], [0.002, 0.0, -5.33], [1.538, 2.678, -5.355], [3.073, 5.324, -5.348], [-4.609, 6.224, -4.724], [3.078, 3.552, -4.718], [-3.075, 3.552, -4.718], [-1.534, 6.215, -4.725], [0.001, 8.876, -4.721], [4.611, 6.224, -4.724], [0.001, 3.559, -4.725], [1.536, 6.214, -4.726], [-4.615, 6.217, -2.831], [3.077, 3.553, -2.831], [-3.077, 3.553, -2.831], [-1.538, 6.217, -2.831], [0.0, 8.882, -2.831], [4.615, 6.217, -2.831], [0.0, 3.553, -2.831], [1.538, 6.217, -2.831], [0.0, 1.776, -2.204], [1.538, 4.441, -2.204], [-4.615, 4.441, -2.204], [-3.077, 7.105, -2.204], [4.615, 4.441, -2.204], [3.077, 7.105, -2.204], [-1.538, 4.441, -2.204], [0.0, 7.105, -2.204], [0.0, 1.776, -0.317], [1.538, 4.441, -0.317], [-4.615, 4.441, -0.317], [-3.077, 7.105, -0.317], [4.615, 4.441, -0.317], [3.077, 7.105, -0.317], [-1.538, 4.441, -0.317], [0.0, 7.105, -0.317], [-3.077, 5.329, 0.307], [-1.538, 7.993, 0.307], [-1.538, 2.664, 0.307], [0.0, 5.329, 0.307], [1.538, 7.993, 0.307], [0.0, 0.0, 0.307], [1.538, 2.664, 0.307], [3.077, 5.329, 0.307], [-3.077, 5.329, 2.2], [-1.538, 7.993, 2.2], [-1.538, 2.664, 2.2], [0.0, 5.329, 2.2], [1.538, 7.993, 2.2], [0.0, 0.0, 2.2], [1.538, 2.664, 2.2], [3.077, 5.329, 2.2], [0.0, 1.776, 2.831], [1.538, 4.441, 2.831], [-4.615, 4.441, 2.831], [-3.077, 7.105, 2.831], [4.615, 4.441, 2.831], [3.077, 7.105, 2.831], [-1.538, 4.441, 2.831], [0.0, 7.105, 2.831], [-0.0, 1.773, 4.725], [1.537, 4.441, 4.724], [-4.613, 4.436, 4.725], [-3.076, 7.103, 4.724], [4.617, 4.44, 4.725], [3.077, 7.104, 4.727], [-1.54, 4.439, 4.724], [-0.002, 7.104, 4.726], [-4.614, 6.209, 5.345], [3.078, 3.552, 5.34], [-3.075, 3.549, 5.355], [-1.54, 6.214, 5.348], [0.002, 8.88, 5.351], [4.615, 6.216, 5.353], [-0.004, 3.549, 5.342], [1.538, 6.218, 5.347], [3.083, 3.552, 7.232], [-4.614, 6.203, 7.24], [-0.01, 3.549, 7.236], [1.536, 6.218, 7.244], [-1.534, 6.212, 7.248], [0.001, 8.883, 7.251], [4.608, 6.218, 7.254], [-3.073, 3.55, 7.256], [1.539, 2.658, 7.806], [0.004, 5.32, 7.842], [-1.536, 7.991, 7.851], [3.069, 5.325, 7.854], [-0.007, 0.0, 7.861], [-3.073, 5.322, 7.872], [1.544, 8.0, 7.866], [-1.544, 2.661, 7.881], [1.537, 2.658, 9.685], [0.036, 5.312, 9.758], [3.047, 5.299, 9.774], [-1.544, 7.964, 9.765], [1.532, 8.004, 9.78], [-0.018, 0.046, 9.78], [-3.07, 5.356, 9.797], [-1.519, 2.638, 9.818], [3.062, 3.526, 10.379], [-1.504, 6.201, 10.369], [1.529, 6.23, 10.382], [0.031, 3.535, 10.39], [-4.616, 6.244, 10.389], [-0.001, 8.9, 10.404], [4.576, 6.188, 10.433], [-3.074, 3.559, 10.5], [-1.353, 4.482, 12.192], [4.587, 4.26, 12.151], [2.984, 6.979, 12.277], [-4.656, 4.609, 12.192], [1.639, 2.69, 12.34], [-0.02, 7.018, 12.262], [-0.404, 1.736, 14.292], [-2.013, 7.262, 14.298], [1.872, 3.005, 15.436], [0.591, 8.171, 14.798], [-2.673, 2.992, 15.15], [-0.132, 5.2, 15.5], [-4.24, 5.416, 15.69], [4.028, 5.07, 15.66], [-0.213, 2.249, 17.794], [-2.146, 7.544, 17.846], [1.903, 7.54, 17.828], [6.06, 4.504, 17.841], [-2.204, 4.496, 17.798], [1.884, 4.484, 17.852], [-0.156, 5.198, 20.231], [3.978, 5.219, 20.216], [-4.252, 5.246, 20.22], [-0.127, 8.251, 20.191], [-2.217, 2.941, 20.203], [1.907, 2.937, 20.215]]}, "structure_relaxed_in_r2scan": {"lattice_angstrom": [[6.153, 5.329, 0.0], [-6.153, 5.329, 0.0], [-0.236, 1.961, 37.941]], "species": ["Ca", "Ag", "Ca", "Ag", "Ag", "Ca", "Ca", "Ca", "Ca", "Ag", "Ag", "Ag", "Si", "Si", "Si", "Si", "Si", "Si", "Si", "Si", "Si", "C", "C", "C", "C", "C", "C", "C", "C", "Si", "Si", "Si", "Si", "Si", "Si", "Si", "Si", "C", "C", "C", "C", "C", "C", "C", "C", "Si", "Si", "Si", "Si", "Si", "Si", "Si", "Si", "C", "C", "C", "C", "C", "C", "C", "C", "Si", "Si", "Si", "Si", "Si", "Si", "Si", "Si", "C", "C", "C", "C", "C", "C", "C", "C", "Si", "Si", "Si", "Si", "Si", "Si", "Si", "Si", "C", "C", "C", "C", "C", "C", "C", "C", "Si", "Si", "Si", "Si", "Si", "Si", "Si", "Si", "C", "C", "C", "C", "C", "C", "C", "C", "Si", "Si", "Si", "Si", "Si", "Si", "Si", "Si", "C", "C", "C", "C", "C", "C", "C", "C", "Si", "Si", "Si", "Si", "Si", "Si", "Si", "Si", "C", "C", "C", "C", "C", "C", "C", "C", "Si", "Si", "Si", "Si", "Si", "Si", "Si", "Si", "C", "C", "C", "C", "C", "C", "C", "C", "Ca", "Ca", "Ca", "Ca", "Ca", "Ag", "Ag", "Ag", "Ag", "Ag", "Ag", "Ca", "Ca", "Ca", "Ca", "Ca", "Ca", "Ag", "Ag", "Ag", "Ca", "Ca", "Ca", "Ag", "Ag", "Ag"], "cartesian_positions_angstrom": [[2.11, 5.522, -15.411], [2.153, 2.488, -15.353], [-1.901, 5.568, -15.379], [-2.025, 2.496, -15.339], [0.143, 7.819, -15.347], [0.062, 0.257, -15.324], [-1.91, 8.583, -13.046], [2.204, 8.727, -12.984], [0.035, 3.246, -12.945], [-3.761, 6.427, -12.886], [3.751, 6.318, -12.865], [0.246, 6.339, -12.862], [0.024, 0.114, -12.258], [-1.566, 4.459, -10.553], [1.555, 4.474, -10.531], [-3.097, 7.071, -10.44], [3.092, 7.062, -10.432], [0.006, 7.111, -10.429], [4.698, 4.501, -10.308], [0.001, 1.661, -10.306], [-4.706, 4.501, -10.298], [-0.003, 3.519, -9.918], [-3.11, 3.559, -9.874], [3.102, 3.564, -9.873], [-1.542, 6.207, -9.807], [1.543, 6.211, -9.781], [-0.005, 8.857, -9.668], [4.596, 6.232, -9.646], [-4.593, 6.234, -9.642], [-0.001, 3.548, -7.939], [3.086, 3.556, -7.908], [-1.544, 6.207, -7.907], [-3.089, 3.554, -7.91], [1.543, 6.209, -7.893], [-0.003, 8.864, -7.811], [4.607, 6.22, -7.803], [-4.606, 6.222, -7.802], [-0.002, 5.318, -7.294], [-1.541, 2.685, -7.27], [1.538, 2.686, -7.268], [-1.553, 7.978, -7.251], [1.549, 7.981, -7.248], [-3.068, 5.316, -7.249], [3.069, 5.317, -7.244], [-0.0, 10.654, -7.209], [-3.07, 5.322, -5.351], [-1.547, 7.986, -5.351], [-1.539, 2.677, -5.357], [-0.001, 5.323, -5.373], [1.545, 7.988, -5.35], [-0.0, -0.003, -5.33], [1.538, 2.677, -5.357], [3.071, 5.321, -5.348], [-4.61, 6.222, -4.729], [3.076, 3.551, -4.721], [-3.077, 3.551, -4.721], [-1.535, 6.211, -4.73], [-0.001, 8.873, -4.724], [4.61, 6.223, -4.728], [-0.001, 3.555, -4.73], [1.534, 6.212, -4.73], [-4.615, 6.217, -2.831], [3.077, 3.553, -2.831], [-3.077, 3.553, -2.831], [-1.538, 6.217, -2.831], [0.0, 8.882, -2.831], [4.615, 6.217, -2.831], [0.0, 3.553, -2.831], [1.538, 6.217, -2.831], [0.0, 1.776, -2.204], [1.538, 4.441, -2.204], [-4.615, 4.441, -2.204], [-3.077, 7.105, -2.204], [4.615, 4.441, -2.204], [3.077, 7.105, -2.204], [-1.538, 4.441, -2.204], [0.0, 7.105, -2.204], [0.0, 1.776, -0.317], [1.538, 4.441, -0.317], [-4.615, 4.441, -0.317], [-3.077, 7.105, -0.317], [4.615, 4.441, -0.317], [3.077, 7.105, -0.317], [-1.538, 4.441, -0.317], [0.0, 7.105, -0.317], [-3.077, 5.329, 0.307], [-1.538, 7.993, 0.307], [-1.538, 2.664, 0.307], [0.0, 5.329, 0.307], [1.538, 7.993, 0.307], [0.0, 0.0, 0.307], [1.538, 2.664, 0.307], [3.077, 5.329, 0.307], [-3.077, 5.329, 2.2], [-1.538, 7.993, 2.2], [-1.538, 2.664, 2.2], [0.0, 5.329, 2.2], [1.538, 7.993, 2.2], [0.0, 0.0, 2.2], [1.538, 2.664, 2.2], [3.077, 5.329, 2.2], [0.0, 1.776, 2.831], [1.538, 4.441, 2.831], [-4.615, 4.441, 2.831], [-3.077, 7.105, 2.831], [4.615, 4.441, 2.831], [3.077, 7.105, 2.831], [-1.538, 4.441, 2.831], [0.0, 7.105, 2.831], [-0.0, 1.773, 4.725], [1.536, 4.441, 4.724], [-4.613, 4.436, 4.725], [-3.076, 7.104, 4.724], [4.617, 4.441, 4.724], [3.078, 7.105, 4.726], [-1.54, 4.44, 4.723], [-0.001, 7.106, 4.726], [-4.614, 6.21, 5.344], [3.078, 3.554, 5.338], [-3.074, 3.551, 5.352], [-1.54, 6.216, 5.346], [0.002, 8.882, 5.35], [4.615, 6.216, 5.353], [-0.005, 3.55, 5.34], [1.538, 6.219, 5.345], [3.082, 3.553, 7.227], [-4.614, 6.205, 7.236], [-0.009, 3.55, 7.232], [1.538, 6.219, 7.24], [-1.534, 6.213, 7.243], [0.0, 8.884, 7.247], [4.609, 6.219, 7.252], [-3.071, 3.551, 7.252], [1.539, 2.659, 7.808], [0.005, 5.321, 7.841], [-1.537, 7.994, 7.849], [3.07, 5.327, 7.855], [-0.005, 0.001, 7.867], [-3.072, 5.324, 7.872], [1.544, 8.001, 7.864], [-1.543, 2.661, 7.884], [1.537, 2.659, 9.672], [0.04, 5.314, 9.744], [3.046, 5.296, 9.766], [-1.547, 7.961, 9.752], [1.53, 7.997, 9.766], [-0.016, 0.049, 9.776], [-3.072, 5.361, 9.788], [-1.512, 2.636, 9.808], [3.059, 3.524, 10.383], [-1.497, 6.207, 10.361], [1.524, 6.231, 10.381], [0.035, 3.535, 10.396], [-4.616, 6.246, 10.398], [-0.001, 8.886, 10.408], [4.581, 6.187, 10.44], [-3.072, 3.559, 10.501], [-1.368, 4.492, 12.131], [4.575, 4.263, 12.105], [2.992, 6.99, 12.21], [-4.666, 4.581, 12.138], [1.615, 2.675, 12.301], [-0.031, 7.014, 12.272], [-0.397, 1.801, 14.341], [-1.977, 7.288, 14.313], [1.908, 3.0, 15.446], [0.629, 8.136, 14.826], [-2.675, 2.976, 15.215], [-0.142, 5.185, 15.468], [-4.26, 5.403, 15.674], [4.059, 5.072, 15.649], [-0.215, 2.26, 17.786], [-2.142, 7.554, 17.823], [1.879, 7.542, 17.826], [6.061, 4.515, 17.861], [-2.212, 4.502, 17.802], [1.87, 4.497, 17.84], [-0.175, 5.216, 20.213], [3.981, 5.228, 20.205], [-4.255, 5.257, 20.211], [-0.136, 8.25, 20.196], [-2.233, 2.948, 20.187], [1.909, 2.949, 20.194]]}}, {"contact_face": "(010)", "contact_strains_percent": [-0.1, -2.7], "area_angstrom2": 73.8, "formula": "C81Ag19Ca21Si82", "electron_barrier_eV": 2.78, "hole_barrier_eV": 0.13, "interface_energy_J_per_m2": 1.62, "rough_electron_barrier_at_the_opposite_face_eV": 0.78, "k_mesh": [4, 4, 1], "largest_force_eV_per_angstrom": 0.068, "relaxation_settled": true, "thickest_mixed_layer_angstrom": 0.0, "contact_atoms": 40, "contact_atoms_over_3.6_angstrom_from_the_semiconductors": 24, "structure_from_the_learned_potential": {"lattice_angstrom": [[9.23, 0.0, 0.0], [4.615, 7.993, 0.0], [0.798, 2.003, 37.394]], "species": ["Ca", "Ca", "Ca", "Ca", "Ca", "Ca", "Ca", "Ca", "Ag", "Ag", "Ag", "Si", "Si", "Si", "Si", "Si", "Si", "Si", "Si", "Si", "Si", "C", "C", "C", "C", "C", "C", "C", "C", "C", "Si", "Si", "Si", "Si", "Si", "Si", "Si", "Si", "Si", "C", "C", "C", "C", "C", "C", "C", "C", "C", "Si", "Si", "Si", "Si", "Si", "Si", "Si", "Si", "Si", "C", "C", "C", "C", "C", "C", "C", "C", "C", "Si", "Si", "Si", "Si", "Si", "Si", "Si", "Si", "Si", "C", "C", "C", "C", "C", "C", "C", "C", "C", "Si", "Si", "Si", "Si", "Si", "Si", "Si", "Si", "Si", "C", "C", "C", "C", "C", "C", "C", "C", "C", "Si", "Si", "Si", "Si", "Si", "Si", "Si", "Si", "Si", "C", "C", "C", "C", "C", "C", "C", "C", "C", "Si", "Si", "Si", "Si", "Si", "Si", "Si", "Si", "Si", "C", "C", "C", "C", "C", "C", "C", "C", "C", "Si", "Si", "Si", "Si", "Si", "Si", "Si", "Si", "Si", "C", "C", "C", "C", "C", "C", "C", "C", "C", "Si", "Si", "Si", "Si", "Si", "Si", "Si", "Si", "Si", "C", "C", "C", "C", "C", "C", "C", "C", "C", "Ca", "Ca", "Ca", "Ca", "Ca", "Ag", "Ag", "Ag", "Ag", "Ag", "Ag", "Ag", "Ag", "Ca", "Ca", "Ca", "Ca", "Ca", "Ca", "Ca", "Ca", "Ag", "Ag", "Ag", "Ag", "Ag", "Ag", "Ag", "Ag"], "cartesian_positions_angstrom": [[5.072, 2.944, -15.845], [11.835, 6.868, -15.829], [1.504, 0.892, -15.732], [8.45, 4.92, -15.64], [2.456, 3.645, -13.264], [4.323, 0.345, -13.234], [7.943, 1.605, -13.183], [5.324, 6.126, -13.163], [11.315, 6.575, -12.77], [5.488, 3.196, -12.706], [8.856, 5.137, -12.615], [1.494, 0.905, -12.269], [4.629, 4.41, -10.481], [6.133, 1.808, -10.482], [9.257, 7.056, -10.443], [12.293, 7.098, -10.45], [10.738, 4.487, -10.442], [7.671, 4.431, -10.424], [3.008, 1.743, -10.336], [9.313, 1.758, -10.293], [6.179, 7.191, -10.294], [4.628, 6.227, -9.852], [7.704, 0.897, -9.851], [3.054, 3.552, -9.832], [4.599, 0.875, -9.838], [9.231, 3.552, -9.774], [7.692, 6.223, -9.772], [6.148, 3.553, -9.757], [10.784, 6.227, -9.73], [1.547, 0.896, -9.548], [3.069, 3.556, -7.898], [4.619, 6.217, -7.901], [4.613, 0.883, -7.9], [7.691, 0.893, -7.901], [6.153, 3.554, -7.88], [9.231, 3.558, -7.868], [7.695, 6.217, -7.867], [10.774, 6.221, -7.867], [1.542, 0.891, -7.727], [4.608, 2.662, -7.282], [6.155, 0.012, -7.276], [3.088, 5.327, -7.274], [6.151, 5.333, -7.264], [7.694, 2.662, -7.264], [9.231, 5.331, -7.255], [13.824, 7.982, -7.241], [7.714, 7.984, -7.223], [10.77, 2.689, -7.224], [-0.012, -0.007, -5.341], [1.541, 2.679, -5.333], [3.083, 5.328, -5.36], [3.091, -0.005, -5.332], [4.613, 2.664, -5.365], [6.152, 5.33, -5.356], [6.155, 0.006, -5.361], [7.692, 2.663, -5.356], [9.231, 5.33, -5.351], [7.689, 0.89, -4.723], [9.227, 3.555, -4.72], [10.772, 6.22, -4.734], [1.538, 0.888, -4.728], [3.082, 3.556, -4.722], [4.615, 6.214, -4.722], [4.621, 0.892, -4.722], [6.151, 3.552, -4.733], [7.692, 6.213, -4.721], [7.692, 0.888, -2.831], [9.23, 3.553, -2.831], [10.768, 6.217, -2.831], [1.538, 0.888, -2.831], [3.077, 3.553, -2.831], [4.615, 6.217, -2.831], [4.615, 0.888, -2.831], [6.153, 3.553, -2.831], [7.692, 6.217, -2.831], [6.153, 1.776, -2.204], [7.692, 4.441, -2.204], [9.23, 7.105, -2.204], [9.23, 1.776, -2.204], [10.768, 4.441, -2.204], [12.307, 7.105, -2.204], [3.077, 1.776, -2.204], [4.615, 4.441, -2.204], [6.153, 7.105, -2.204], [6.153, 1.776, -0.317], [7.692, 4.441, -0.317], [9.23, 7.105, -0.317], [9.23, 1.776, -0.317], [10.768, 4.441, -0.317], [12.307, 7.105, -0.317], [3.077, 1.776, -0.317], [4.615, 4.441, -0.317], [6.153, 7.105, -0.317], [0.0, 0.0, 0.307], [1.538, 2.664, 0.307], [3.077, 5.329, 0.307], [3.077, 0.0, 0.307], [4.615, 2.664, 0.307], [6.153, 5.329, 0.307], [6.153, 0.0, 0.307], [7.692, 2.664, 0.307], [9.23, 5.329, 0.307], [0.0, 0.0, 2.2], [1.538, 2.664, 2.2], [3.077, 5.329, 2.2], [3.077, 0.0, 2.2], [4.615, 2.664, 2.2], [6.153, 5.329, 2.2], [6.153, 0.0, 2.2], [7.692, 2.664, 2.2], [9.23, 5.329, 2.2], [6.153, 1.776, 2.831], [7.692, 4.441, 2.831], [9.23, 7.105, 2.831], [9.23, 1.776, 2.831], [10.768, 4.441, 2.831], [12.307, 7.105, 2.831], [3.077, 1.776, 2.831], [4.615, 4.441, 2.831], [6.153, 7.105, 2.831], [6.153, 1.775, 4.733], [7.691, 4.44, 4.73], [9.229, 7.101, 4.733], [9.229, 1.774, 4.731], [10.767, 4.439, 4.731], [12.307, 7.102, 4.735], [3.077, 1.774, 4.731], [4.618, 4.44, 4.732], [6.154, 7.101, 4.731], [7.692, 0.886, 5.349], [9.226, 3.551, 5.345], [10.768, 6.213, 5.35], [1.536, 0.883, 5.342], [3.078, 3.553, 5.339], [4.617, 6.216, 5.353], [4.615, 0.884, 5.345], [6.157, 3.552, 5.35], [7.69, 6.212, 5.349], [3.083, 3.555, 7.244], [1.534, 0.879, 7.25], [9.222, 3.553, 7.256], [7.691, 0.883, 7.26], [4.615, 0.881, 7.256], [6.16, 3.55, 7.263], [7.688, 6.208, 7.264], [4.619, 6.218, 7.268], [10.769, 6.211, 7.263], [10.767, 2.663, 7.81], [4.62, 2.662, 7.827], [7.685, 7.983, 7.838], [6.157, -0.006, 7.847], [3.084, 5.329, 7.849], [9.226, 5.324, 7.859], [9.224, 0.0, 7.868], [7.693, 2.654, 7.869], [6.152, 5.322, 7.872], [1.536, 2.651, 9.719], [4.599, 2.675, 9.759], [3.093, 0.006, 9.777], [10.737, 7.978, 9.787], [3.091, 5.301, 9.792], [9.249, 5.337, 9.811], [9.227, 0.031, 9.821], [7.704, 2.629, 9.819], [6.13, 5.323, 9.826], [4.604, 0.891, 10.312], [3.076, 3.538, 10.321], [10.776, 6.201, 10.362], [1.547, 0.916, 10.358], [9.255, 3.542, 10.393], [6.153, 3.532, 10.418], [4.623, 6.237, 10.429], [7.684, 6.216, 10.423], [7.657, 0.872, 10.449], [12.228, 6.94, 12.135], [7.772, 4.387, 12.132], [6.393, 7.472, 12.257], [5.587, 1.8, 12.275], [11.065, 3.32, 12.376], [4.926, 4.744, 13.44], [8.564, 1.49, 13.512], [9.351, 6.746, 13.51], [11.562, 5.456, 14.793], [9.281, 4.181, 14.908], [3.492, 0.9, 14.87], [4.518, 7.04, 15.045], [6.809, 3.092, 15.032], [6.33, 0.193, 15.873], [7.257, 6.093, 15.878], [4.122, 3.646, 16.084], [10.014, 1.676, 16.089], [3.504, 0.863, 18.45], [7.0, 2.963, 18.37], [10.37, 4.947, 18.177], [4.559, 6.872, 18.392], [10.933, 7.904, 19.145], [9.864, 1.92, 19.177], [4.004, 3.873, 19.173], [7.546, 5.95, 19.148], [5.191, 1.94, 20.87], [8.746, 3.937, 20.836], [12.076, 5.854, 20.83], [6.342, 7.923, 20.898]]}, "structure_relaxed_in_r2scan": {"lattice_angstrom": [[9.23, 0.0, 0.0], [4.615, 7.993, 0.0], [0.805, 2.01, 37.386]], "species": ["Ca", "Ca", "Ca", "Ca", "Ca", "Ca", "Ca", "Ca", "Ag", "Ag", "Ag", "Si", "Si", "Si", "Si", "Si", "Si", "Si", "Si", "Si", "Si", "C", "C", "C", "C", "C", "C", "C", "C", "C", "Si", "Si", "Si", "Si", "Si", "Si", "Si", "Si", "Si", "C", "C", "C", "C", "C", "C", "C", "C", "C", "Si", "Si", "Si", "Si", "Si", "Si", "Si", "Si", "Si", "C", "C", "C", "C", "C", "C", "C", "C", "C", "Si", "Si", "Si", "Si", "Si", "Si", "Si", "Si", "Si", "C", "C", "C", "C", "C", "C", "C", "C", "C", "Si", "Si", "Si", "Si", "Si", "Si", "Si", "Si", "Si", "C", "C", "C", "C", "C", "C", "C", "C", "C", "Si", "Si", "Si", "Si", "Si", "Si", "Si", "Si", "Si", "C", "C", "C", "C", "C", "C", "C", "C", "C", "Si", "Si", "Si", "Si", "Si", "Si", "Si", "Si", "Si", "C", "C", "C", "C", "C", "C", "C", "C", "C", "Si", "Si", "Si", "Si", "Si", "Si", "Si", "Si", "Si", "C", "C", "C", "C", "C", "C", "C", "C", "C", "Si", "Si", "Si", "Si", "Si", "Si", "Si", "Si", "Si", "C", "C", "C", "C", "C", "C", "C", "C", "C", "Ca", "Ca", "Ca", "Ca", "Ca", "Ag", "Ag", "Ag", "Ag", "Ag", "Ag", "Ag", "Ag", "Ca", "Ca", "Ca", "Ca", "Ca", "Ca", "Ca", "Ca", "Ag", "Ag", "Ag", "Ag", "Ag", "Ag", "Ag", "Ag"], "cartesian_positions_angstrom": [[5.08, 2.945, -15.858], [11.832, 6.852, -15.82], [1.502, 0.873, -15.695], [8.438, 4.909, -15.614], [2.474, 3.618, -13.234], [4.378, 0.36, -13.204], [7.933, 1.582, -13.136], [5.297, 6.099, -13.123], [11.314, 6.539, -12.73], [5.478, 3.177, -12.718], [8.891, 5.13, -12.564], [1.521, 0.88, -12.27], [4.633, 4.403, -10.507], [6.128, 1.819, -10.51], [9.262, 7.059, -10.452], [12.278, 7.098, -10.46], [10.741, 4.5, -10.455], [7.675, 4.437, -10.435], [3.01, 1.744, -10.34], [9.315, 1.762, -10.306], [6.178, 7.195, -10.303], [4.624, 6.227, -9.869], [7.701, 0.9, -9.864], [3.058, 3.552, -9.842], [4.6, 0.88, -9.845], [9.233, 3.553, -9.777], [7.688, 6.228, -9.776], [6.154, 3.558, -9.756], [10.777, 6.227, -9.716], [1.546, 0.898, -9.552], [3.07, 3.554, -7.904], [4.619, 6.218, -7.906], [4.609, 0.887, -7.904], [7.691, 0.897, -7.905], [6.153, 3.556, -7.882], [9.23, 3.554, -7.868], [7.69, 6.221, -7.868], [10.77, 6.222, -7.862], [1.542, 0.894, -7.734], [4.608, 2.664, -7.279], [6.153, 0.014, -7.277], [3.086, 5.327, -7.278], [6.149, 5.334, -7.262], [7.691, 2.663, -7.262], [9.226, 5.33, -7.255], [13.825, 7.984, -7.244], [7.71, 7.988, -7.223], [10.77, 2.688, -7.223], [-0.015, -0.006, -5.344], [1.539, 2.679, -5.335], [3.083, 5.328, -5.362], [3.089, -0.004, -5.335], [4.611, 2.664, -5.364], [6.149, 5.331, -5.356], [6.154, 0.008, -5.362], [7.691, 2.662, -5.356], [9.226, 5.329, -5.351], [7.688, 0.89, -4.727], [9.226, 3.555, -4.725], [10.77, 6.219, -4.742], [1.536, 0.888, -4.733], [3.08, 3.557, -4.728], [4.614, 6.216, -4.727], [4.62, 0.892, -4.727], [6.152, 3.552, -4.738], [7.689, 6.215, -4.725], [7.692, 0.888, -2.831], [9.23, 3.553, -2.831], [10.768, 6.217, -2.831], [1.538, 0.888, -2.831], [3.077, 3.553, -2.831], [4.615, 6.217, -2.831], [4.615, 0.888, -2.831], [6.153, 3.553, -2.831], [7.692, 6.217, -2.831], [6.153, 1.776, -2.204], [7.692, 4.441, -2.204], [9.23, 7.105, -2.204], [9.23, 1.776, -2.204], [10.768, 4.441, -2.204], [12.307, 7.105, -2.204], [3.077, 1.776, -2.204], [4.615, 4.441, -2.204], [6.153, 7.105, -2.204], [6.153, 1.776, -0.317], [7.692, 4.441, -0.317], [9.23, 7.105, -0.317], [9.23, 1.776, -0.317], [10.768, 4.441, -0.317], [12.307, 7.105, -0.317], [3.077, 1.776, -0.317], [4.615, 4.441, -0.317], [6.153, 7.105, -0.317], [0.0, 0.0, 0.307], [1.538, 2.664, 0.307], [3.077, 5.329, 0.307], [3.077, 0.0, 0.307], [4.615, 2.664, 0.307], [6.153, 5.329, 0.307], [6.153, 0.0, 0.307], [7.692, 2.664, 0.307], [9.23, 5.329, 0.307], [0.0, 0.0, 2.2], [1.538, 2.664, 2.2], [3.077, 5.329, 2.2], [3.077, 0.0, 2.2], [4.615, 2.664, 2.2], [6.153, 5.329, 2.2], [6.153, 0.0, 2.2], [7.692, 2.664, 2.2], [9.23, 5.329, 2.2], [6.153, 1.776, 2.831], [7.692, 4.441, 2.831], [9.23, 7.105, 2.831], [9.23, 1.776, 2.831], [10.768, 4.441, 2.831], [12.307, 7.105, 2.831], [3.077, 1.776, 2.831], [4.615, 4.441, 2.831], [6.153, 7.105, 2.831], [6.153, 1.776, 4.73], [7.69, 4.442, 4.726], [9.228, 7.103, 4.73], [9.229, 1.777, 4.728], [10.767, 4.441, 4.728], [12.307, 7.105, 4.732], [3.076, 1.776, 4.728], [4.619, 4.444, 4.73], [6.154, 7.103, 4.728], [7.692, 0.889, 5.35], [9.225, 3.554, 5.344], [10.767, 6.215, 5.349], [1.535, 0.885, 5.343], [3.079, 3.556, 5.338], [4.617, 6.22, 5.354], [4.614, 0.886, 5.344], [6.157, 3.553, 5.349], [7.69, 6.214, 5.35], [3.083, 3.56, 7.233], [1.534, 0.88, 7.24], [9.22, 3.558, 7.244], [7.69, 0.888, 7.251], [4.613, 0.885, 7.246], [6.159, 3.554, 7.253], [7.686, 6.211, 7.255], [4.618, 6.22, 7.26], [10.766, 6.214, 7.253], [10.768, 2.667, 7.808], [4.62, 2.666, 7.832], [7.684, 7.988, 7.847], [6.156, -0.001, 7.849], [3.082, 5.334, 7.855], [9.224, 5.329, 7.863], [9.224, 0.005, 7.876], [7.692, 2.659, 7.872], [6.151, 5.326, 7.876], [1.532, 2.652, 9.692], [4.594, 2.686, 9.744], [3.095, 0.012, 9.765], [10.739, 7.982, 9.77], [3.092, 5.302, 9.781], [9.25, 5.34, 9.792], [9.224, 0.04, 9.808], [7.709, 2.628, 9.801], [6.132, 5.325, 9.805], [4.603, 0.896, 10.304], [3.076, 3.543, 10.32], [10.773, 6.206, 10.356], [1.547, 0.926, 10.37], [9.258, 3.539, 10.391], [6.151, 3.538, 10.414], [4.627, 6.236, 10.428], [7.69, 6.222, 10.426], [7.656, 0.876, 10.454], [12.236, 6.945, 12.091], [7.784, 4.389, 12.089], [6.354, 7.412, 12.197], [5.663, 1.805, 12.204], [11.055, 3.199, 12.329], [4.918, 4.732, 13.37], [8.559, 1.47, 13.492], [9.341, 6.768, 13.385], [11.552, 5.433, 14.678], [9.283, 4.182, 14.867], [3.497, 0.892, 14.815], [4.506, 7.001, 15.037], [6.824, 3.082, 15.02], [6.314, 0.169, 15.82], [7.274, 6.11, 15.835], [4.131, 3.679, 16.068], [9.985, 1.667, 16.084], [3.504, 0.876, 18.451], [6.998, 2.964, 18.364], [10.36, 4.942, 18.212], [4.569, 6.876, 18.401], [10.925, 7.899, 19.152], [9.87, 1.927, 19.191], [3.992, 3.869, 19.19], [7.561, 5.964, 19.152], [5.18, 1.922, 20.878], [8.762, 3.95, 20.851], [12.043, 5.843, 20.838], [6.371, 7.934, 20.904]]}}], "notes_on_the_results": {"notes": ["at hole barriers under 0.48 eV the Fermi level is inside r²SCAN's own valence band, whose holes may hold the barrier up", "the search could add or remove atoms at the chemical potentials given, as if from a reservoir, and the interface energy includes what that gained; had the two crystals been their only source, with pure elements left over, the same cells would give 1.60 J/m², or less if those elements reacted in turn"]}, "run_times": ["structure search with the learned potential PET-MAD, 3 runs (183 to 203 atoms): 625 to 684 s each on 16 vCPUs (Intel Xeon).", "r²SCAN relaxation in our DFT code, 3 runs (183 to 203 atoms): 138 to 229 s each on 16 vCPUs (AMD EPYC, Intel Xeon).", "r²SCAN single point in our DFT code (202 atoms): 769 s on 16 vCPUs (AMD EPYC).", "r²SCAN single point in our DFT code, 2 runs (183 to 203 atoms): 178 to 243 s each on 16 vCPUs (AMD EPYC)."]}